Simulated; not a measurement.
{"formula": "Li3(N2H4)(BH4)3", "space_group": "P2_1", "property": "point defect", "of": {"defect": "N vacancy", "site": ["N", "2a", 0.4538, 0.8698, 0.7402]}, "method": {"name": "r²SCAN supercell at one k-point, searched from several starting structures in PBEsol, corrected for its size, and set against HSE06's band edges", "program": "VASP 6.6.1, with our DFT code for the band edges and the permittivity, and pydefect 0.10.1 for the correction", "known_error": "Seven anion vacancies' levels were 0.6 eV from measured ones on average; formation energies were 0.5 eV off for Schottky and Frenkel pairs, nearly all in halides, and a like calculation of neutral oxygen vacancies was 0.8 eV off."}, "notes": ["Charges from +3 to −1 were calculated, in a supercell of 96 atoms whose images lie 10.2 Å apart. There, at one mean-value k-point, away from Γ, VASP relaxed 16 defect structures with PBEsol, and then, with r²SCAN, the best at each charge that the defect held. A relaxation stops, often at its first step in the second functional, once it is predicted to gain under 4 meV more in the first or 8 meV in the second, and that gain is counted. One that runs out of steps may have up to 50 meV left. The size correction (after Kumagai and Oba) uses a static permittivity taken as 4.9 to 6.1 by axis. In our DFT code's perturbation theory with r²SCAN a polar vibration is imaginary, at 66i cm⁻¹, so the crystal has no static permittivity of its own, and that vibration is taken as real and very soft. Of two sites it is on the one that is lowest at a charge of +1, by 0.01 eV in PBEsol. Its other charges were started only there, and on another site its levels may differ.", "Only the nearest neighbours are listed, so longer bonds may be left out.", "The remaining notes are on the crystal's structure and ground state.", "The gap in r²SCAN is typically 20 to 30% too narrow, by our tests."], "caution": "Some of these results are doubtful; see the notes after them.", "values": {"stable_charges": null, "transition_levels": null, "formation_energy_with_fermi_level_at_valence_band_top_eV": null, "formation_energy_with_fermi_level_in_mid_gap_eV": null}, "structure": {"cell": {"a": 7.466, "b": 6.889, "c": 7.644, "beta": 92.42}, "sites": [["Li", "2a", 0.0859, 0, 0.3126], ["Li", "2a", 0.2965, 0.4988, 0.2072], ["Li", "2a", 0.3015, 0.2614, 0.7359], ["B", "2a", 0.1191, 0.3188, 0.4322], ["B", "2a", 0.1425, 0.471, 0.9206], ["B", "2a", 0.3855, 0.8592, 0.2595], ["N", "2a", 0.3001, 0.9724, 0.8049], ["N", "2a", 0.4538, 0.8698, 0.7402], ["H", "2a", 0.0085, 0.9045, 0.0859], ["H", "2a", 0.0299, 0.829, 0.5098], ["H", "2a", 0.1004, 0.2897, 0.2745], ["H", "2a", 0.148, 0.6114, 0.0161], ["H", "2a", 0.1881, 0.5246, 0.7761], ["H", "2a", 0.1863, 0.8953, 0.7751], ["H", "2a", 0.2044, 0.4662, 0.4595], ["H", "2a", 0.1994, 0.1799, 0.4984], ["H", "2a", 0.2434, 0.343, 0.9755], ["H", "2a", 0.2704, 0.7711, 0.3363], ["H", "2a", 0.3241, 1.0073, 0.1942], ["H", "2a", 0.3149, 0.9682, 0.9379], ["H", "2a", 0.4424, 0.7576, 0.1434], ["H", "2a", 0.4392, 0.8718, 0.6072], ["H", "2a", 0.4469, 0.7268, 0.7739], ["H", "2a", 0.5052, 0.9047, 0.365]], "relaxed_in": "r²SCAN", "starting_structure": "a measured one from the Crystallography Open Database"}, "ground_state": {"method": "r²SCAN", "program": "our DFT code", "energy_above_hull_meV_per_atom": 94, "magnetic_order": "none"}, "notes_on_the_results": {"notes": ["By its imaginary polar vibration the perfect crystal would distort at 0 K, and these numbers are for the undistorted form.", "The band edges are HSE06's, by our DFT code, 7.6 eV apart. Aligned by the mean electrostatic potential, HSE06's valence-band top lies 0.75 eV below r²SCAN's, and its conduction-band bottom 0.32 eV above r²SCAN's, whose gap is 6.51 eV with the supercell's settings. Unless it is said below, a deep level stays put while those edges move, so its depth changes by that edge's shift.", "The defect's levels aren't settled, since at a charge of +3 a run didn't finish or didn't settle, and at a charge of +2 the whole cell rearranged. Started from the same rearrangement, the perfect supercell gains nothing that matters in PBEsol, so the rearrangement is the defect's own, and reaches too far for this cell.", "The study goes on without counting those runs of the defect, so none of the numbers below is settled. That leaves no calculated state at a charge of +3 and +2, though one there may be stable. It may lie far lower, so any formation energy below may be far too high, and any charge beyond those that were calculated is a guess. As the Fermi level rises through the gap, the defect's charge goes from +1 to −1. (+1/−1) lies 4.35 eV above the valence-band top and 3.22 eV below the conduction-band bottom. It takes more than one electron at once (negative U), and there the charge 0 lies 1.17 eV higher.", "At a charge of +1, one H atom nearby moves 1.8 Å, into the empty site, and then has 1 N at 1.02 Å, while 2 other H atoms move 0.9 to 1.8 Å, and 3 atoms have between them formed 2 H–N bonds of 1.02 Å. At a charge of −1, one H atom nearby moves 1.8 Å away from the site, and then has 1 H at 0.75 Å, while 2 other H atoms move 1.5 to 1.6 Å.", "Formation energy, not settled: −1.00 eV with the Fermi level in mid-gap (−4.79 eV at the valence-band top and −3.65 eV at the conduction-band bottom), with a chemical potential, counted from the element at 0 K, of −1.54 eV for N, in equilibrium with solid BN from the Materials Project, solid LiH from the Materials Project, solid LiBH₄ from the Materials Project and solid Li(NH₃)BH₄ from the Materials Project. By these energies the crystal can't form from H₂ and N₂ at 1000 K and 1 bar (−0.71 eV for H and −1.03 eV for N), so, of the growths that its competing phases allow, the one that needs the least of those gases is taken, whether or not it is the best. Where the energy is below zero, the defect would form until it had moved the Fermi level. These energies put the crystal 94 meV per atom above its competing phases of other formulas, so it is taken as level with them, which narrows the chemical potentials' range or fixes them.", "At a charge of +3, +2, +1 and 0 at least one starting structure didn't settle, or rearranged the whole cell, and is left out.", "These further numbers aren't settled. A state at a charge of +2 isn't counted, since the whole cell rearranged. If it is counted, then by r²SCAN's own states, at +2, +1, 0 and −1, (+2/+1) lies 1.31 eV above the valence-band top.", "The remaining notes are on the crystal's structure and ground state.", "Its volume ends 6% smaller than in the measured structure from which it began, which is beyond the usual error."]}, "run_times": {"this_property": ["Our DFT code, r²SCAN single point (48 atoms, 24 k-points): 41 s on 4 vCPUs (Intel Xeon).", "Our DFT code, HSE06 single point with band energies (48 atoms, 3×3×3 k-mesh, bands at 2 k-points): 2.0 min on 16 vCPUs (Intel Xeon).", "Our DFT code, r²SCAN single point with band energies (48 atoms, 54 k-points, bands at 4 k-points): 11 s on 16 vCPUs (Intel Xeon).", "Our DFT code, r²SCAN DFPT Γ-point phonons, permittivity and Born charges with their ground state (48 atoms, 24 k-points, further k-points of its own for the field's response): 4.2 min on 16 vCPUs (Intel Xeon).", "pydefect, finite-size charge corrections, 16 runs: 2 to 3 s each on 4 vCPUs (AMD EPYC), summing to 37 s.", "Its runs, timed or not, include those on the perfect crystal, and any on an element, but not those behind its hull of competing phases."]}}